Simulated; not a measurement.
{"fragment": "Mo((CH3)3CN)2(N(CH3)2)(NH2)", "formula": "MoC10H26N4", "face": "β-Mo₂N(001)", "about": "Part of a network of reactions for the thermal atomic layer deposition of Mo2N on itself. The slab was cut from the crystal at rev-vdW-DF2's lattice (a = 4.244, c = 7.987 Å), and is 10.3 Å thick, with its lowest 67% of atoms held and Mo and N outermost. In rev-vdW-DF2 it had the lowest surface energy of 12 endings with the film's own formula, of 8 low-index faces that aren't polar, each in its smallest cell. In rev-vdW-DF2's tests of this slab with Cl, CO and an adatom, a finer k-mesh than the energies' moved an energy of adsorption by up to 0.03 eV (1.3%), a wider cell (where the site was the same) by 0.01 eV (0.4%), and more held layers by 0.01 eV (0.6%), where the percentages are of those energies' mean size. In rev-vdW-DF2 3.5% of the bulk crystal's phonon modes are imaginary, down to 125i cm⁻¹, so it may distort, though this slab didn't. By that functional's static energies this ending would take up more N wherever the film is stable, so a lone fragment here binds to a face that would probably be partly covered. Vibrations are taken on a rigid slab, so by the reduced mass the stretch of a bond to one of its N, other than H's, can be a quarter or more too low. The film is taken to be this form of the crystal, though it may grow in another, or be amorphous.", "method": "Plane-wave PAW DFT. rev-vdW-DF2 made the structures and vibrations, from starts that learned potentials proposed, and r²SCAN+rVV10, optB88-vdW and RPBE are single points on those structures. optB88-vdW is close kin to rev-vdW-DF2, so their agreement shows little, and RPBE has no dispersion, so it binds large fragments too weakly. A star marks what is adsorbed. Each fragment is alone in its cell on a clean face, where a film that grows is crowded and rough. Energies are electronic, with no zero-point energy unless they say so. The slab is Mo108N54, with its lowest 108 atoms held, in a cell of 1.62 nm² by 30 Å, with a dipole correction. Its k-mesh is 2×2 shifted for structures and 2×2 shifted for energies, which are extrapolated from a Gaussian smearing of 0.2 eV. Each energy had a search for lower electronic states. rev-vdW-DF2's also tested for a magnet, and the other methods have spin only where it found one. Free molecules and solids were relaxed in rev-vdW-DF2 too, in cells and meshes of their own, and each method has one cutoff for them and the slab. Atoms count as bonded within 1.22 times the sum of their covalent radii plus 0.1 Å, and hollows of different stacking aren't told apart. Wavenumbers are with the slab held still, so by the reduced mass the stretch of a bond to one of its atoms is too low, by up to about half where that atom is much the lighter.", "search": "The learned potential PET-MAD relaxed 112 starts, which were made by docking it at random sites. It then tried 96 changes to the lowest. Another learned potential relaxed 144 more starts. DFT relaxed 3 of the proposed structures.", "known_errors": ["Against 9 binding energies of H, O and small molecules on Ru, Rh and Ir, derived from measurements, the mean absolute error was 0.33 eV (29% of the mean size) in rev-vdW-DF2, 0.49 (43%) in r²SCAN+rVV10, 0.33 (29%) in optB88-vdW and 0.29 (25%) in RPBE. In rev-vdW-DF2, all of them were too strong. RPBE's error is mostly that of NH₃ and two alkanes, which it binds too weakly or not at all. In rev-vdW-DF2, 7 differences between them of over 0.2 eV (0.61 on average) were 25% off, and 100% had the right sign. So rev-vdW-DF2 missed our pass mark (0.2 eV and 25%, with differences under 50% off and 85% right in sign). Trends between faces are barely tested. No measured case had a halogen, a precursor or a large ligand, or was on Mo or a compound.", "In all 26 whole reactions that were checked against tabulated enthalpies (of metal halides, carbonyls and RuO₄), all four methods put the way from the gaseous precursor to the film too far uphill, by a mean 1.6 to 1.9 eV a molecule (47% to 57% of the mean size). Their spread doesn't show this error, and how it's shared among the steps is unknown.", "A random 75 early fragments were searched again, about three times as hard and from another seed. In rev-vdW-DF2 that found a state over 0.1 eV lower (3% of a mean formation energy) in 6 of them, by at most 0.8 eV. The larger ones among them had had about 50 to 65 starts on PET-MAD, where later ones have 112."], "first_starts_that_became_something_else_on_PET-MAD": {"Mo((CH3)3CN)2(N(CH3)2)* + NH2*": 15, "Mo((CH3)3CN)2(NH2)* + N(CH3)2*": 3, "Mo((CH3)3CN)2* + N(CH3)2* + NH2*": 1}, "formation_energy_eV": {"reaction": "Mo(solid) + 10 CH4(g) + 4 NH3(g) → Mo((CH3)3CN)2(N(CH3)2)(NH2)* + 13 H2(g)", "rev-vdW-DF2": 2.51, "r²SCAN+rVV10": 3.02, "optB88-vdW": 2.05, "RPBE": 8.46, "range": "6.41 eV, 160% of their mean size (0.97 eV without RPBE)", "signs": "agree"}, "in_rev-vdW-DF2": {"bonded": "Mo to 4 Mo; N to 1 Mo (×4)", "bonds_to_the_slab_Å": {"Mo1–Mo(s)": [2.75, 2.75, 2.84, 2.94], "N15–Mo(s)": [2.02], "N29–Mo(s)": [2.02], "N34–Mo(s)": [2.2], "N39–Mo(s)": [2.15]}, "own_bonds_Å": {"C2–C6": 1.54, "C6–C7": 1.54, "C6–C11": 1.54, "Mo1–N15": 1.97, "C6–N15": 1.47, "C16–C20": 1.54, "C20–C21": 1.54, "C20–C25": 1.54, "Mo1–N29": 1.97, "C20–N29": 1.47, "Mo1–N34": 2.18, "C30–N34": 1.47, "N34–C35": 1.47, "Mo1–N39": 2.14}, "bader_charge_e": -1.27, "bader_charges_e": {"Mo1": 1.39, "C2": 0.01, "C6": 0.38, "C7": 0.02, "C11": 0.01, "N15": -1.13, "C16": 0.02, "C20": 0.38, "C21": 0.01, "C25": 0.01, "N29": -1.13, "C30": 0.3, "N34": -1.08, "C35": 0.3, "N39": -1.15}, "work_function_eV": {"clean": 4.16, "with_it": 3.25}, "d_band_centre_of_the_bonded_atoms_when_clean_eV": -0.31, "largest_move_of_a_slab_atom_Å": 0.17, "wavenumbers_cm-1": "63 68 71 80 83 93 117 129 154 178 196 202 207 223 226 238 239 252 254 268 269 282 285 303 312 327 328 340 353 360 362 384 385 392 446 488 499 510 512 527 533 580 597 619 720 748 764 769 868 869 885 886 912 913 920 962 980 982 994 1003 1004 1005 1052 1103 1111 1148 1156 1176 1177 1183 1183 1191 1290 1290 1321 1324 1348 1352 1353 1375 1398 1399 1410 1415 1415 1420 1422 1424 1426 1434 1437 1440 1442 1445 1449 1452 1485 2767 2771 2771 2772 2871 2871 2880 2882 2924 2929 2959 2959 2965 2967 2993 2994 2999 3001 3015 3017 3027 3027 3090 3094 3368 3455", "poses_and_their_eV_above_it_on_the_structures_mesh": [["Mo to 4 Mo; N to 1 Mo (×4)", 0.0], ["Mo to 4 Mo; N to 1 Mo (×4)", 0.03], ["Mo to 4 Mo and 1 N; N to 1 Mo (×4)", 1.09]], "structure_Å": "Mo1 0.00 0.00 1.73; C2 -0.53 -2.10 4.32; H3 -1.36 -1.38 4.29; H4 0.41 -1.54 4.51; H5 -0.69 -2.78 5.18; C6 -0.42 -2.89 3.00; C7 -1.75 -3.62 2.75; H8 -2.58 -2.93 2.53; H9 -2.03 -4.25 3.61; H10 -1.63 -4.32 1.89; C11 0.68 -3.96 3.15; H12 1.63 -3.53 3.48; H13 0.84 -4.46 2.17; H14 0.37 -4.73 3.88; N15 -0.11 -1.96 1.91; C16 -1.75 3.62 2.75; H17 -1.63 4.32 1.89; H18 -2.58 2.93 2.53; H19 -2.04 4.25 3.61; C20 -0.42 2.89 3.00; C21 -0.53 2.10 4.32; H22 0.40 1.54 4.51; H23 -1.37 1.38 4.28; H24 -0.70 2.77 5.18; C25 0.67 3.96 3.15; H26 1.63 3.53 3.49; H27 0.37 4.73 3.88; H28 0.84 4.46 2.18; N29 -0.11 1.96 1.91; C30 2.83 1.18 2.52; H31 3.91 1.18 2.24; H32 2.36 2.10 2.18; H33 2.79 1.14 3.63; N34 2.17 0.00 1.94; C35 2.83 -1.17 2.52; H36 2.36 -2.09 2.18; H37 2.79 -1.14 3.63; H38 3.91 -1.18 2.24; N39 -2.14 0.00 1.90; H40 -2.59 0.83 2.29; H41 -2.59 -0.83 2.29; Mo(s) -2.17 0.00 -0.25; Mo(s) 2.03 0.00 -0.25; Mo(s) -0.10 -2.04 -0.11; Mo(s) -0.10 2.04 -0.11"}, "run_times": ["a search for a fragment's poses with the learned potential PET-MAD (203 atoms): 2,222 s on 16 vCPUs (AMD EPYC).", "relaxations with a learned potential, and not DFT (203 atoms): 45 s on one shared H100.", "rev-vdW-DF2 relaxation of a slab, 4 runs (162 to 203 atoms): 446 to 1,296 s each on 16 vCPUs (AMD EPYC, Intel Xeon).", "rev-vdW-DF2 single point on a slab, with a search for lower electronic states, 3 runs (162 to 203 atoms): 199 to 1,247 s each on 16 vCPUs (AMD EPYC, Intel Xeon).", "r²SCAN+rVV10 single point on a slab, with a search for lower electronic states, 2 runs (162 to 203 atoms): 400 to 519 s each on 16 vCPUs (AMD EPYC, Intel Xeon).", "optB88-vdW single point on a slab, with a search for lower electronic states, 2 runs (162 to 203 atoms): 121 to 149 s each on 16 vCPUs (AMD EPYC).", "RPBE single point on a slab, with a search for lower electronic states, 2 runs (162 to 203 atoms): 101 to 151 s each on 16 vCPUs (Intel Xeon).", "rev-vdW-DF2 force constants of an adsorbate by finite differences in the DFT code, 7 runs (203 atoms): 2,255 to 9,806 s each on 16 vCPUs (AMD EPYC, Intel Xeon)."]}